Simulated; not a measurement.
{"formula": "Sc6Si2SbSe3", "space_group": "C2/m", "property": "orbital make-up of the electronic states", "method": {"name": "r²SCAN, with Löwdin's projections of the states", "program": "our DFT code", "known_error": "In our tests on 61 crystals, our DFT code and VASP agreed within 0.05 eV on a centre and 1 point on a share nine times in ten, but another choice of orbitals often changes a share by 10 to 60% of itself, and typically moves a centre by 0.1 eV, or by 0.3 for an early metal's d and 0.7 for a metal's p."}, "notes": ["Our DFT code projects the states on free atoms' orbitals, made orthogonal by Löwdin's method, and our own script averages over energy, so counts and shares are approximate.", "A shell's centre is the mean energy of the middle 80% of its filled states, over all its element's atoms, and its marks are the means around their 10% and 90% points. Its count includes its share of the bonds, so a formally empty shell has one too.", "Energies are from the Fermi level, and states are counted down to −17 eV. A shell may have gaps between its marks, so its centre is a mean and needn't be a level. Weight in a distant band can pull a mark far out, and the centre too.", "Densities of states are of both spins, and are converged to about 5%, except beside narrow peaks and in dips. Those at the Fermi level are averaged over about 0.1 eV, so beside a steep edge they take in its tail.", "The rest of the states lies in shells that aren't named, such as most elements' outer s, or in no orbital, as between the atoms. Most metals' empty p shells aren't projected on, so their neighbours' counts and shares take in part of that weight.", "The d shell of Sc is wide enough to take in part of the neighbours' states, so its weight in the filled states and at the Fermi level can be too high.", "These states are calculated without spin–orbit coupling, which would split Sb 5p and Se 4p."], "values": {"filled_shells": {"Sc 3d": {"electrons_per_atom": 1.8, "centre_eV": -2.68, "lower_mark_eV": -6.9, "upper_mark_eV": -0.7}, "Si 3p": {"electrons_per_atom": 3.4, "centre_eV": -1.96, "lower_mark_eV": -4.0, "upper_mark_eV": -1.0}, "Sb 5s": {"electrons_per_atom": 1.6, "centre_eV": -9.91, "lower_mark_eV": -10.3, "upper_mark_eV": -8.1}, "Sb 5p": {"electrons_per_atom": 4.0, "centre_eV": -2.85, "lower_mark_eV": -4.9, "upper_mark_eV": -1.5}, "Se 4p": {"electrons_per_atom": 4.8, "centre_eV": -4.5, "lower_mark_eV": -5.7, "upper_mark_eV": -3.0}}, "states_at_the_fermi_level_per_eV_per_atom": 0.22, "mean_states_per_eV_per_atom_in_ranges_from_the_fermi_level": {"−1.5 to 0 eV": 0.33, "−0.3 to 0 eV": 0.18, "0 to 0.3 eV": 0.3, "0 to 1.5 eV": 0.63}, "shares_at_the_fermi_level_percent": {"Sc 3d": 80, "Si 3p": 6, "Se 4p": 5, "Sb 5p": 3, "the rest": 6}, "states_at_the_fermi_level_per_eV_per_atom_of_its_element": {"Sc 3d": 0.35, "Si 3p": 0.083, "Sb 5s": 0.001, "Sb 5p": 0.083, "Se 4p": 0.042}}, "structure": {"cell": {"a": 17.157, "b": 3.912, "c": 7.907, "beta": 103.74}, "sites": [["Sc", "4i", 0.1712, 0, 0.5761], ["Sc", "4i", 0.1717, 0, 0.1027], ["Sc", "4i", 0.4929, 0, 0.7376], ["Si", "4i", 0.3325, 0, 0.664], ["Sb", "2a", 0, 0, 0], ["Se", "2c", 0, 0, 0.5], ["Se", "4i", 0.3355, 0, 0.166]], "relaxed_in": "r²SCAN", "starting_structure": "a calculated one from the Alexandria database"}, "ground_state": {"method": "r²SCAN", "program": "our DFT code", "energy_above_hull_meV_per_atom": 40, "magnetic_order": "none"}, "notes_on_the_results": {"notes": ["Within 1.5 eV of the Fermi level the density of states, per eV and atom and averaged over about 0.1 eV, is highest (1.27) at the upper end of that range. Within 1.5 eV of the Fermi level it is lowest (0.15) at −0.35 eV."]}, "run_times": {"this_property": ["Our DFT code, r²SCAN single point with density of states (12 atoms, 405 k-points, 2,601-point k-mesh for the density of states): 98 s on 16 vCPUs (Intel Xeon)."]}}